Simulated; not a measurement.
{"formula": "GaSb", "crystal": "GaSb", "space_group": "F-43m", "property": "how much a point defect lowers the lattice thermal conductivity", "of": {"defect": "B on Sb's site", "site": "4c (0.25, 0.25, 0.25)", "charge": -2, "unpaired_electrons": 0, "guest's_distance_from_that_site_in_r²SCAN_Å": 0.01, "masses_amu": {"B": 10.8, "Sb": 121.8}, "1e20_per_cm3_as_percent_of_the_atoms": 0.29}, "series": ["Defects on Sb's site in GaSb, at a charge of −2, as scatterers of heat", "B on Sb's site in GaSb, at each charge, as a scatterer of heat", "B on Sb's site in different crystals, at a charge of −2, as a scatterer of heat"], "method": {"programs": "VASP 6.6.1 for the forces, phono3py 4.13 for three-phonon scattering and the Boltzmann equation, FourPhonon 1.3 for four-phonon scattering, and our own scripts for the sum over the three lowest branches, isotope scattering (by Tamura's formula), relaxations, force constants and T-matrix", "steps": ["The defect's spin and starting structure were taken from a separate search of ours in VASP, among several structures. By that search's energies in r²SCAN+rVV10, set against HSE06's band edges, this is its stable charge for Fermi levels from 0.06 to 0.88 eV above the valence-band top, in a gap of 0.88 eV.", "It was relaxed in r²SCAN in supercells of 64 and 216 sites, and from r²SCAN's structure in HSE06 and in PBEsol in 64, each at that method's own lattice constants, in a uniform background charge. Since one k-point can distort a defect in the small supercell, r²SCAN relaxed it there with 4 symmetric ones, and the force that one alone then leaves was taken out of the other two methods' relaxations. Its distances and stretching constants are given for the large supercell in r²SCAN, and for the small one in the other two.", "In each of those, force constants were calculated for the guest and its first neighbours, and for any far-moved or spin-bearing atoms and their neighbours, by moves of ±0.02 Å, with symmetry used for equivalent atoms. HSE06 and PBEsol take the change from the small supercell to the large one from r²SCAN. Further out, to about 12 Å, the change in the force constants comes from the defect's strain and the pure crystal's third-order constants.", "Each phonon's rate of scattering is the T-matrix's, which holds to all orders for one defect in an endless crystal (after Mingo and others, 2010). It's averaged over the defect's orientations, multiplied by the concentration, and added to the phonon's other rates. A rate that is given for a frequency is a weighted mean over the phonons within about 12% of it, each scaled to it as the fourth power (or within about 20% and as the square, for the pure crystal's). So near a sharp resonance it can be far from the rate at that very frequency. Mass and bonds interfere, so their separate parts don't add up to the whole. A resonance here is a frequency at which one scattering channel's phase shift rises through an odd multiple of π/2, where that channel scatters as strongly as it can. It may be sharp or very broad, and is counted only if the shift goes on by at least 0.1π before it falls back. The shifts are found with the crystal's spectrum smoothed over about 0.2% of its highest frequency, so a resonance that needs a sharper feature of that spectrum, such as a flat band's edge, isn't counted. In 200 tests on coarser grids of frequencies and wavevectors, 96% gave the same result within 3%. In the others the lowest resonance moved by up to 60%, or was found on only one grid.", "The pure crystal was relaxed in each method, at 0 K and with no thermal expansion. HSE06's was relaxed in r²SCAN with the hybrid's change in the forces and stress added, as found in a supercell of 64 atoms.", "Its harmonic force constants come from moving each atom by ±0.02 Å, in r²SCAN in a supercell of 216 atoms. HSE06's and PBEsol's are those, plus the method's own difference from r²SCAN in 64 atoms. Each supercell has one k-point, away from Γ, and a cutoff of 420 eV. The host's Ga has its d shell in the PAW core. The dipoles' long-range part has VASP's Born charges in PBEsol, and the electronic permittivity in r²SCAN from our DFT code. It's multiplied by 1.07 in HSE06 and 0.92 in PBEsol, as fitted to their distant force constants.", "Its third- and fourth-order constants were fitted to the forces in small, randomly shaken supercells, in r²SCAN and in PBEsol. HSE06 has no fit of its own. It takes r²SCAN's, with the third order multiplied by 1.07, the ratio of the two methods' cubic forces in one shaken supercell.", "The conductivity is the lattice's alone, with three-phonon, four-phonon and natural isotope scattering, and is a mean over directions unless one is named. Relaxation times were summed over a mesh of 29,791 wavevectors, except in the three lowest branches, which our own script summed over 6,000 distinct ones that crowd towards Γ. There the three- and four-phonon rates are interpolated, with the three-phonon ones near Γ calculated on meshes two and four times as fine. For longer waves than were calculated, both are taken to fall as the square of the frequency. What the full solution of the Boltzmann equation adds to the relaxation times' result was taken from a mesh of 9,261 wavevectors, and the tunnelling between branches was added."], "known_error": "This method missed our pass mark against measurements at 300 K. For 11 impurities that give few free carriers, r²SCAN's added thermal resistivity is typically off by a factor of 1.6, either way, where the mark was 1.5. The worst three are off by 2.5 to 3, and the conductivity itself typically by 22%. Of 21 pairs of their samples that differ clearly, 15 are in the right order. A twelfth impurity gave no result. It's much worse for dopants that give free carriers. For five in Si, 3C-SiC and GaN, the measured added resistivity is typically four times r²SCAN's, and can be far more, probably because the carriers' own scattering is left out. So these values aren't those of a crystal with that many free carriers. The change in the force constants is cut off beyond the nearest atoms, in every method alike. Against r²SCAN's own forces for a frozen sound wave, on ten dopants, that put the bonds' part of the scattering off by about 10% in the middle of the acoustic band, and by a typical factor of 1.5 (2.7 at worst) at the lowest frequencies tested, either way. Against published calculations of 12 defects, r²SCAN's added resistivity is within 40% for nine. For three shallow dopants it's about two to four times smaller than theirs, which we haven't explained."}, "results": {"r²SCAN": {"mean_conductivity_at_300_K_without_free_carriers_W_per_m_K": {"pure": 36.0, "1e17 per cm³": 35.9, "1e18 per cm³": 35.7, "1e19 per cm³": 33.3, "1e20 per cm³": 22.6, "1e21 per cm³": 9.03}, "defects_per_cm3_that_lower_it_by": {"a tenth": 1.4e+19, "half": 2e+20}, "with_1e20_defects_per_cm3": {"fall_at_300_K_percent": 37, "added_thermal_resistivity_at_300_K_m_K_per_kW": 17, "conductivity_at_300_K_with_part_of_the_scattering_W_per_m_K": {"the change of mass alone": 26.6, "the change of the bonds alone": 27.1}, "other_conductivities_W_per_m_K": {"at 200 K": {"pure": 58.8, "with_defects": 31.2}, "at 400 K": {"pure": 25.2, "with_defects": 17.6}, "at 600 K": {"pure": 15.2, "with_defects": 11.9}, "with boundaries that limit free paths to 20 nm, at 300 K": {"pure": 4.6, "with_defects": 3.45}, "with boundaries that limit free paths to 100 nm, at 300 K": {"pure": 11.0, "with_defects": 7.04}, "with boundaries that limit free paths to 1000 nm, at 300 K": {"pure": 23.4, "with_defects": 14.3}}, "below_which_half_of_the_heat_is_carried_by_relaxation_times_at_300_K": {"frequency_THz": {"pure": 1.2}, "free_path_nm": {"pure": 530}}, "mean_scattering_rates_of_phonons_at_300_K_per_ns": {"0.5 THz": {"by_the_defects": 0.062, "by_their_mass_alone": 0.044, "by_their_bonds_alone": 0.018, "in_the_pure_crystal": 1.8}, "1 THz": {"by_the_defects": 1.2, "by_their_mass_alone": 0.75, "by_their_bonds_alone": 0.48, "in_the_pure_crystal": 2.5}, "1.5 THz": {"by_the_defects": 18, "by_their_mass_alone": 6.5, "by_their_bonds_alone": 12, "in_the_pure_crystal": 15}, "2 THz": {"by_the_defects": 71, "by_their_mass_alone": 30, "by_their_bonds_alone": 57, "in_the_pure_crystal": 44}}}, "lowest_resonance": {"frequency_THz": 2.8}, "the_guest's_neighbours": [{"to": "4 Ga", "distance_Å": 2.12, "stretching_constant_eV_per_Å2": 6.5}], "Sb's_neighbours_in_the_pure_crystal": [{"to": "4 Ga", "distance_Å": 2.66, "stretching_constant_eV_per_Å2": 5.1}], "principal_stiffnesses_against_moving_that_atom_alone_eV_per_Å2": {"B": [11.4, 11.4, 11.4], "Sb in the pure crystal": [9.4, 9.4, 9.4]}}, "PBEsol": {"mean_conductivity_at_300_K_without_free_carriers_W_per_m_K": {"pure": 29.6, "1e17 per cm³": 29.6, "1e18 per cm³": 29.3, "1e19 per cm³": 27.5, "1e20 per cm³": 18.9, "1e21 per cm³": 8.1}, "defects_per_cm3_that_lower_it_by": {"a tenth": 1.5e+19, "half": 2.2e+20}, "with_1e20_defects_per_cm3": {"fall_at_300_K_percent": 36, "added_thermal_resistivity_at_300_K_m_K_per_kW": 19, "conductivity_at_300_K_with_part_of_the_scattering_W_per_m_K": {"the change of mass alone": 22.4, "the change of the bonds alone": 22.1}, "other_conductivities_W_per_m_K": {"at 200 K": {"pure": 49.8, "with_defects": 26.8}, "at 400 K": {"pure": 20.4, "with_defects": 14.5}, "at 600 K": {"pure": 11.8, "with_defects": 9.52}, "with boundaries that limit free paths to 20 nm, at 300 K": {"pure": 4.13, "with_defects": 3.12}, "with boundaries that limit free paths to 100 nm, at 300 K": {"pure": 9.46, "with_defects": 6.17}, "with boundaries that limit free paths to 1000 nm, at 300 K": {"pure": 19.6, "with_defects": 12.1}}, "below_which_half_of_the_heat_is_carried_by_relaxation_times_at_300_K": {"frequency_THz": {"pure": 1.2}, "free_path_nm": {"pure": 420}}, "mean_scattering_rates_of_phonons_at_300_K_per_ns": {"0.5 THz": {"by_the_defects": 0.076, "by_their_mass_alone": 0.053, "by_their_bonds_alone": 0.023, "in_the_pure_crystal": 1.9}, "1 THz": {"by_the_defects": 1.7, "by_their_mass_alone": 0.96, "by_their_bonds_alone": 0.73, "in_the_pure_crystal": 3.7}, "1.5 THz": {"by_the_defects": 29, "by_their_mass_alone": 8.8, "by_their_bonds_alone": 26, "in_the_pure_crystal": 24}, "2 THz": {"by_the_defects": 67, "by_their_mass_alone": 33, "by_their_bonds_alone": 50, "in_the_pure_crystal": 53}}}, "lowest_resonance": {"frequency_THz": 2.5}, "the_guest's_neighbours": [{"to": "4 Ga", "distance_Å": 2.13, "stretching_constant_eV_per_Å2": 6.3}], "Sb's_neighbours_in_the_pure_crystal": [{"to": "4 Ga", "distance_Å": 2.65, "stretching_constant_eV_per_Å2": 5.1}], "principal_stiffnesses_against_moving_that_atom_alone_eV_per_Å2": {"B": [11.3, 11.3, 11.3], "Sb in the pure crystal": [9.0, 9.0, 9.0]}}}, "structure": {"host": {"cell_in_Å": {"r²SCAN": {"a": 6.136}, "PBEsol": {"a": 6.127}}, "sites_in_r²SCAN": [["Ga", "4a", 0.0, 0.0, 0.0], ["Sb", "4c", 0.25, 0.25, 0.25]], "starting_structure": "a calculated one from the Materials Project"}, "the_guest's_place_in_r²SCAN_as_fractions_of_the_cell": [0.249, 0.249, 0.251], "nearby_atoms_in_r²SCAN_in_Å_from_the_guest_with_x_along_a_and_y_in_the_plane_of_a_and_b": [["B", 0.0, 0.0, 0.0], ["Ga", -1.22, -1.22, -1.24], ["Ga", 1.24, -1.22, 1.22], ["Ga", -1.22, 1.24, 1.22], ["Ga", 1.23, 1.23, -1.23], ["Sb", -2.97, -2.97, -0.04], ["Sb", 0.04, -2.97, 2.97], ["Sb", -2.97, 0.04, 2.97], ["Sb", 2.98, 2.98, -0.03], ["Sb", -2.97, -0.02, -2.98], ["Sb", 0.03, 2.98, -2.98], ["Sb", 2.98, -0.02, 2.97], ["Sb", 2.98, -2.97, 0.03], ["Sb", -0.02, -2.97, -2.98], ["Sb", 2.98, 0.03, -2.98], ["Sb", -2.97, 2.98, 0.03], ["Sb", -0.03, 2.98, 2.97]]}, "notes": {"on all the methods": ["These values are for this defect alone, spread at random, with no clusters or precipitates. The higher concentrations may be far more than the crystal can dissolve.", "A charged defect comes with free carriers or with other defects that balance its charge, and their own scattering is left out, as is any heat that carriers conduct. For a shallow dopant, the free carriers can scatter more than the dopant does.", "The charge's pull on the ions is included only within the supercell. In 16 tests in r²SCAN, carrying it on to 11 Å by Coulomb's law typically raised the added resistivity by about 10% (from −4 to +21%), so it's probably a little low here, unless other charges screen that pull. The rates at the lowest frequencies typically rose by half, and at most nearly threefold, while some others fell. In 56 more tests it moved the lowest resonance by over 10% in about a tenth, and at most by a factor of two.", "Spin–orbit coupling is left out.", "In r²SCAN, the added resistivity at 1e20 per cm³ changes by 1.3% without the finest mesh of wavevectors, by relaxation times.", "The pure crystal's band gap closes, or nearly so, at Γ in PBEsol. The supercells' k-points avoid Γ, and have a gap.", "The pure crystal's own force constants and scattering rates were calculated once beforehand, in 258 core-hours, which the runs below leave out.", "VASP prints its BRMIX warning once in a charged cell's first, rough run, since that starts from neutral atoms' density. That one is harmless."]}, "run_times": ["r²SCAN relaxation in VASP, 2 runs (64 to 216 atoms): 438 to 1,449 s each on 32 vCPUs (AMD EPYC, Intel Xeon).", "r²SCAN relaxation in VASP (64 atoms): 77 s on 16 vCPUs (AMD EPYC).", "r²SCAN force constants in VASP (64 atoms): 641 s on 16 vCPUs (AMD EPYC).", "the change in the force constants, and the supercell's stability, 4 runs: 1 to 2 s each on 4 vCPUs (AMD EPYC, Intel Xeon).", "r²SCAN force constants in VASP, 3 runs (216 atoms): 1,441 to 2,438 s each on 32 vCPUs (AMD EPYC, Intel Xeon).", "the T-matrix, and the Boltzmann equation in phono3py, 3 runs: 306 to 388 s each on 16 vCPUs (AMD EPYC, Intel Xeon).", "the scattering's phase shifts, for any resonances, 3 runs: 85 to 91 s each on 16 vCPUs (AMD EPYC).", "HSE06 relaxation in VASP (64 atoms): 545 s on 16 vCPUs (Intel Xeon).", "HSE06 force constants in VASP (64 atoms): 2,803 s on 16 vCPUs (AMD EPYC).", "PBEsol relaxation in VASP (64 atoms): 78 s on 16 vCPUs (AMD EPYC).", "PBEsol force constants in VASP (64 atoms): 262 s on 16 vCPUs (AMD EPYC)."]}